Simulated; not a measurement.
{"formula": "Ag7ZnF12", "space_group": "R-3", "property": "magnetic ordering temperature, exchange couplings and magnons", "method": {"name": "r²SCAN linear response, with a classical Monte Carlo", "program": "The DFT code and UppASD 6.0.2"}, "notes": ["These values belong to the calculated collinear order, which may well not be the real one, and another order would have others.", "The spins are turned slightly, with all the electrons free to relax, and the energy is mapped on E = −Σ J e·e over pairs of unit vectors, so a positive J favours parallel spins.", "The model leaves out anisotropy, which can hold a collinear order against a small gain.", "The Curie–Weiss temperature is much rougher than an ordering temperature, and can have the wrong sign where couplings compete.", "A coupling's neighbours are the number of such pairs that an atom of its first site has, on average.", "An element's sites are numbered as they come in the structure.", "The remaining notes are on the crystal's structure and ground state.", "Without a U, r²SCAN can turn an insulating oxide or halide with moments into a metal.", "r²SCAN can give a metal moments that are too large, or that the real one lacks, and can choose the wrong order."], "caution": "Some of these results are doubtful; see the notes after them.", "values": {"curie_temperature_K": null, "mean_field_temperature_K": null, "curie_weiss_temperature_K": 154, "model_keeps_the_order": false, "magnon_bandwidth_meV": null, "mean_spins_with_what_they_induce_μB": {"Ag2": 0.5}, "chief_couplings": [{"pair": "Ag2–Ag2", "distance_Å": 3.38, "neighbours": 2, "J_meV": 0.3}, {"pair": "Ag2–Ag2", "distance_Å": 3.42, "neighbours": 1, "J_meV": 14.0}, {"pair": "Ag2–Ag2", "distance_Å": 4.28, "neighbours": 2, "J_meV": 20.4}, {"pair": "Ag2–Ag2", "distance_Å": 4.72, "neighbours": 1, "J_meV": -0.8}, {"pair": "Ag2–Ag2", "distance_Å": 5.46, "neighbours": 2, "J_meV": -5.6}, {"pair": "Ag2–Ag2", "distance_Å": 6.95, "neighbours": 2, "J_meV": -2.3}]}, "structure": {"cell": {"a": 15.496, "c": 5.872}, "sites": [["Ag", "3a", 0, 0, 0], ["Ag", "18f", 0.0764, 0.246, 0.5065], ["Zn", "3b", 0, 0, 0.5], ["F", "18f", 0.0463, 0.603, 0.0212], ["F", "18f", 0.0461, 0.9235, 0.6989]], "relaxed_in": "r²SCAN", "starting_structure": "a calculated one from the Alexandria database"}, "ground_state": {"method": "r²SCAN", "program": "dft", "energy_above_hull_meV_per_atom": 94, "magnetic_order": "ferromagnetic"}, "notes_on_the_results": {"notes": ["An oxide or a halide without a gap is often a false metal, whose couplings can be far from the real crystal's.", "In this calculation it is a metal. The moments on Ag1 (0.12 μB) and F1 (0.13 μB) count as induced, and not as spins. Induced moments are by Hirshfeld's partitioning. Divalent silver is like divalent copper, for which KCuF₃ came out over four times too warm, and it has hardly been tested here.", "All of one atom's couplings add up to: Ag2 +39.8 meV. The model fades them out between 12 and 24 Å, and each sum is of the faded ones, though the chief couplings are given whole.", "Cooled in UppASD, the model ends in a spiral with a period of about 16 Å, 0.84 meV per spin below this order. That gain is 4.0% of the cooled state's energy. In that state the Ag2–Ag2 pairs at 4.28 Å that are parallel in this order have a mean cosine of +0.71, and the Ag2–Ag2 pairs at 5.46 Å that are parallel in this order have a mean cosine of 0.00.", "In a classical Monte Carlo (UppASD) the cooled state orders at 37 K, against 160 K in mean field. Since that state isn't the collinear order that was calculated, neither of its temperatures is given as a value. Couplings from small turns may not hold so far from the calculated order, so they suggest only that turning some spins would lower it. Moments this small change their size as they turn, which the model leaves out, so the temperatures may be wrong by a factor of two or more.", "The response is on a k-mesh of 250 points, with a smearing of 0.1 eV.", "A metal's distant couplings converge slowly. In our test on 142 metals of up to 16 atoms, by the force theorem, a k-mesh 1.5 times as fine, with the couplings faded out by 36 Å, changed the mean-field temperature by a median 1%. It changed those stiffnesses and magnon speeds that we would give as values by a median 3%, and one in ten by over 14%, and it reversed the order's stability against small turns in 9 of the metals.", "The remaining notes are on the crystal's structure and ground state.", "The ground state's Fermi level lies about 0.6 eV below a gap of about 1.4 eV, with 3 holes between them for every 20 atoms."]}, "run_times": {"this_property": ["r²SCAN single point (20 atoms, 54 k-points, spin-polarised, light settings): 9 s on 16 vCPUs (AMD EPYC).", "r²SCAN single point with exchange couplings (20 atoms, 250 k-points, spin-polarised): 14 min on 16 vCPUs (Intel Xeon).", "UppASD, classical Heisenberg Monte Carlo temperature scan with the model's ground state (6 spins and 2,610 couplings per cell, supercells of some thousands of spins): 6.6 min on 2 vCPUs (AMD EPYC).", "Together these used 3.9 vCPU-hours."]}}